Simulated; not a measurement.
{"formula": "KSmSeS", "space_group": "R3m", "property": "band gap", "method": {"name": "HSE06, without phonons or spin–orbit coupling", "program": "our DFT code", "known_error": "In our tests on six semiconductors with 4f electrons in the core, HSE06's gap was narrower than the measured one, mostly an edge of absorption, by 0.35 eV on average and by up to 0.6."}, "notes": ["Real 4f levels can lie within the gap, and absorb light below it.", "Coordinates of k are in the reciprocal axes of the conventional cell.", "The remaining notes are on the crystal's structure and ground state.", "Sm is calculated as trivalent, with its 4f electrons held in the core, so their moment and levels are left out. Its PAW file is pslibrary's, regenerated with an added f projector that was set by agreement with VASP.", "Sm's empty 4f level may really lie below the conduction band, and narrow the gap."], "structure": {"cell": {"a": 4.18, "c": 22.276}, "sites": [["K", "3a", 0, 0, 0], ["Sm", "3a", 0, 0, 0.4946], ["Se", "3a", 0, 0, 0.2351], ["S", "3a", 0, 0, 0.7618]], "relaxed_in": "r²SCAN+rVV10", "starting_structure": "a calculated one from the Alexandria database"}, "values": {"band_gap_eV": 2.8, "gap_type": "indirect", "valence_top_at": "Γ", "conduction_bottom_at": "zone-boundary point k = (0, 0.5, 1)", "least_direct_gap_eV": 3.48, "least_direct_gap_at": "zone-boundary point k = (0, 0.5, 1)"}, "ground_state": {"method": "r²SCAN+rVV10", "program": "our DFT code", "energy_above_hull_meV_per_atom": 5, "band_gap_eV": 2.28, "magnetic_order_without_4f_moments": "none"}, "run_times": {"this_property": ["Our DFT code, HSE06 single point with band energies (4 atoms, 100 k-points, bands at 2 k-points): 15 s on 16 vCPUs (AMD EPYC)."]}}